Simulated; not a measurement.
{"formula": "Ba3Ca3As4P2", "space_group": "P-62m", "property": "relaxed structure and formation energy", "method": {"name": "r²SCAN+rVV10", "program": "dft", "known_error": "On compounds with a large volume per atom in our tests, it missed measured formation enthalpies by 0.06 eV per atom and volumes by 1.7% on average. Its competing phases and elements may have used any of our builds. Put on one zero, their energies agreed within 0.13 meV per atom in nine of ten, but about one magnetic run in fifty ended in another state."}, "notes": ["A learned potential took the relaxation's first steps, and DFT finished it. No distortion of lower symmetry was looked for, except any that an order of spins or orbitals brings, so the crystal may be unstable against one.", "The hull is built from a list of measured and predicted phases of these elements, in the same method. Most of those were relaxed by a learned potential and then loosely by DFT, which in a few left the potential's cell as it was.", "The formation energy is relative to bcc Ba, fcc Ca, grey As and black P (measured enthalpies usually start from red P or else from white P, which lies higher).", "Our list of phases has no other structure of this formula, so none was compared."], "caution": "Some of these results are doubtful; see the notes after them.", "values": {"formation_energy_eV_per_atom": -1.232, "energy_above_hull_meV_per_atom": 65, "cohesive_energy_eV_per_atom": 3.95, "band_gap_eV": 0.56, "gap_is_direct": false, "least_direct_gap_eV": 0.94, "density_g_per_cm3": 4.09, "volume_Å3_per_atom": 30.26, "magnetic_order": "none", "dimensions_of_bonding": 3, "is_polar": false, "nearest_neighbours_Å": {"P–P": 2.39, "As–As": 2.44, "Ca–As": 3.08, "Ba–P": 3.15}, "neighbours": {"Ba": "2 P at 3.15 Å and 4 As at 3.26 Å", "Ca": "4 As at 3.08 Å and 2 P at 3.18 Å", "As": "1 As at 2.44 Å, 3 Ca at 3.08 Å and 3 Ba at 3.26 Å", "P": "1 P at 2.39 Å, 3 Ba at 3.15 Å and 3 Ca at 3.18 Å"}, "lowest_mixture_of_other_formulas": [{"formula": "CaP", "space_group": "P-62m", "share_of_atoms": 0.333, "formation_energy_eV_per_atom": -1.288, "structure_is_from": "the Materials Project"}, {"formula": "Ba3As4", "space_group": "Fdd2", "share_of_atoms": 0.292, "formation_energy_eV_per_atom": -1.213, "structure_is_by_analogy": true}, {"formula": "Ba5As4", "space_group": "Cmce", "share_of_atoms": 0.225, "formation_energy_eV_per_atom": -1.375, "structure_is_by_analogy": true}, {"formula": "Ca5As4", "space_group": "Cmce", "share_of_atoms": 0.15, "formation_energy_eV_per_atom": -1.366, "structure_is_by_analogy": true}], "energy_above_that_mixture_meV_per_atom": 65}, "structure": {"cell": {"a": 8.148, "c": 6.315}, "sites": [["Ba", "3f", 0.3578, 0, 0], ["Ca", "3g", 0.6937, 0, 0.5], ["As", "4h", "1/3", "2/3", 0.3065], ["P", "2e", 0, 0, 0.1889]], "relaxed_in": "r²SCAN+rVV10", "before_relaxation": {"source": "a calculated one from the Open Quantum Materials Database", "space_group": "P-62m", "cell": {"a": 8.242, "c": 6.338}, "sites": [["Ba", "3f", 0.3552, 0, 0], ["Ca", "3g", 0.6929, 0, 0.5], ["As", "4h", "1/3", "2/3", 0.3046], ["P", "2e", 0, 0, 0.1891]]}}, "notes_on_the_results": {"notes": ["With a gap as narrow as this crystal's, r²SCAN+rVV10 can put the wrong valley lowest, as it does in Ge.", "Through its 4 As and 2 P, Ba shares edges with 6 Ba and 6 Ca, and corners with 6 Ca. Through its 4 As and 2 P, Ca shares edges with 6 Ba and 6 Ca, and corners with 6 Ba.", "No moments survive from a start with parallel spins.", "The band gap is indirect, from Γ to A. The least direct gap lies at H.", "At its size, the gap in r²SCAN+rVV10 is typically 20 to 40% too narrow, by our tests, and can be under half the real one."]}, "run_times": {"relaxation_and_ground_state": ["The learned potential PET-MAD, first guess at the structure, which DFT may not use (12 atoms): 13 s on 4 vCPUs (AMD EPYC).", "r²SCAN+rVV10 single point, 2 runs (12 atoms): 22 s (150 k-points) and 25 s (36 k-points, spin-polarised) on 4 vCPUs (AMD EPYC).", "r²SCAN+rVV10 relaxation (12 atoms, 80 k-points, 6 steps): 15 s on 16 vCPUs (AMD EPYC).", "r²SCAN+rVV10 single point with band energies (12 atoms, 80 k-points, bands at 64 k-points): 17 s on 16 vCPUs (AMD EPYC).", "r²SCAN+rVV10 single point with band energies (12 atoms, 80 k-points, bands at 21 k-points): 25 s on 4 vCPUs (AMD EPYC).", "Together these used 14 vCPU-minutes."]}}